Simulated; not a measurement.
{"material": "amorphous SiO₂/largely crystalline HfO₂ with an oxide layer of 50% Na and 50% Tc, at 10.9×10¹⁴ cations/cm²", "family": "thinner and thicker dipole layers between amorphous silica and largely crystalline hafnia", "design": {"dopant": "Na", "codopant": "Tc", "share": 50, "cations": 12}, "added_cations_1e14_per_cm2": {"Na": 5.44, "Tc": 5.44}, "method": "Learned potentials made this structure. NEP89 quenched the two films, and PET-MAD relaxed them, and then, with every mass set to 25 u, melted the middle of the stack at 5000 K, held it at 3200 K for 4.5 ps, cooled it to 1400 K in 9 ps and then to 100 K, and relaxed it. r²SCAN at 500 eV (PAW, Γ point, dipole correction) then relaxed it for up to 12 steps, towards 0.12 eV/Å. Atoms tagged 0 stayed where the potentials put them, and those tagged 2 moved as one body. The undoped stacks' and crystalline oxides' values were calculated beforehand in the DFT code, with the same PAW files. A threshold shift is the vacuum step of a blank, which is the same stack with a layer of HfO₂, less this stack's. In trials with Tc alone, at eight cations a cell, no chain of bonds joined the silica to the hafnia in 8 of 11 cells. The shift of such a cell is that of two separate faces with the oxide between them, and not of a bonded gate stack. The blank's layer has as many cations as this one. What HSE06 adds to the blank is taken from a blank with eight. No cell was tested for whether bonds still join the silica to the hafnia.", "check_against_measurements": "At this dose the method failed its check. With La, Al and Y, mean shifts from the blank were 0.37 V off, where predicting no shift gives 0.29, though the three came out in the measured order. From the stack with no layer, which wasn't the check's zero, they were 0.20 V off. The measured values were interpolated or scaled from other doses, and the other elements and quantities are unchecked at this one. No measured shift was compared for Na. No measured shift was compared for Tc.", "limits": "There is no silicon channel, gate metal or fixed charge, and the layer was put at the interface by hand. The potentials have no explicit long-range electrostatics. PET-MAD's energies favour large dipoles more than r²SCAN's do, so it probably exaggerates differences between layers. The slab's free faces can set its gap. The melt's height is fixed by an assumed volume for each oxide, which the added thickness mostly repeats.", "note": "This is one small glass. Its step scatters from glass to glass by 0.6 to 1.2 V, depending on the layer, so only the mean of many is a prediction. A state's shares are as the DFT code divides it among the atoms, and another division would give other shares.", "zero_of_the_shifts": "The blank only adds HfO₂ to HfO₂, which should shift nothing, yet its vacuum step lies 0.41 ± 0.05 V from that of the stack with no layer, for an unknown cause. So the zero of these shifts is unsure by about that much, and those from the blank were mostly more negative than the measured ones.", "r2SCAN": {"vacuum_step_hafnia_less_silica_eV": -2.47, "slab_gap_eV": 0.581, "highest_filled_state_shares": {"O": 0.93, "Si": 0.05, "Hf": 0.0, "Na": 0.02, "Tc": 0.0}, "lowest_empty_state_shares": {"O": 0.49, "Si": 0.0, "Hf": 0.03, "Na": 0.0, "Tc": 0.48}, "threshold_shift_V": 1.324, "largest_force_left_eV_per_angstrom": 1.265, "dopants": {"Na": {"effective_coordination_number": 4.07, "oxygen_bond_angstrom": 2.402, "share_of_its_oxygens_on_Si": 0.27, "share_of_its_oxygens_on_Hf": 0.23}, "Tc": {"effective_coordination_number": 3.96, "oxygen_bond_angstrom": 1.715, "share_of_its_oxygens_on_Si": 0.04, "share_of_its_oxygens_on_Hf": 0.33}}, "Si_O_Si_bridges": 47, "oxygens_on_one_Si": 3, "O_O_bonds": 0}, "structure_from_the_learned_potentials": {"cell_angstrom": [10.5, 10.5, 32.0], "elements": "O Si Si O O Si Si O O Si O O Si O O O O O Si O O O O O O O O O Si O O Si O O O Si Si O O O Si O O O Si O O Si O O Si Si Si O Si O O O O Si O O Si Si Si O Si Si O O O O O O Hf O Hf Hf O O O O Hf Hf O Hf O O O O O O Hf Hf O O Hf Hf O O Hf O O Hf Hf O O O O Hf Hf O O Hf O O Hf O O O O O Hf O O Hf O Hf O Hf O O O O Hf O O O Hf O O O O Hf O O Na O O Tc Na O Na O O O O Tc Tc O Tc O O Tc O O Na Na O O O O O Tc O Na O O O O", "tags": "011101000001011010001111010101010000000011110111101000111001010111011001112211222121221112221211221122122221111211211122121212111222221211221121111111111111111111111111111111111111", "positions_angstrom": [[0.079, 10.281, 7.598], [6.958, 3.124, 12.63], [6.958, 5.673, 10.835], [1.069, 3.526, 9.7], [1.404, 2.57, 7.395], [6.869, 3.364, 9.024], [5.028, 10.358, 6.963], [2.867, 2.865, 5.284], [10.083, 4.404, 7.618], [9.795, 4.608, 6.007], [2.537, 8.238, 8.367], [8.324, 3.007, 9.632], [1.362, 2.436, 5.773], [1.122, 9.527, 12.746], [4.585, 0.481, 10.943], [9.0, 10.304, 5.439], [7.923, 6.959, 10.55], [5.268, 10.115, 8.542], [1.043, 3.939, 8.194], [8.203, 4.44, 5.655], [8.702, 9.115, 9.11], [5.598, 6.328, 11.447], [10.355, 2.806, 11.588], [0.73, 8.804, 10.158], [4.459, 1.349, 6.659], [1.392, 5.93, 14.673], [0.972, 0.906, 5.383], [4.38, 8.385, 10.373], [0.024, 10.211, 5.961], [1.636, 4.584, 11.98], [4.045, 9.175, 6.43], [4.637, 2.157, 10.887], [6.815, 3.069, 7.439], [0.403, 8.743, 5.44], [2.076, 5.134, 7.8], [9.358, 0.05, 8.651], [3.682, 5.298, 8.021], [0.218, 3.483, 5.246], [10.279, 6.094, 5.557], [7.656, 1.917, 5.32], [4.245, 6.79, 10.728], [0.441, 7.086, 12.231], [9.137, 8.952, 11.738], [3.167, 2.791, 10.73], [0.621, 7.326, 6.18], [3.949, 5.685, 9.578], [5.412, 2.737, 12.195], [5.252, 9.745, 10.112], [6.71, 9.393, 10.732], [2.228, 7.192, 5.969], [0.259, 8.681, 11.735], [4.264, 2.882, 6.13], [7.805, 0.562, 6.184], [8.265, 0.832, 7.73], [9.105, 2.192, 10.803], [5.64, 2.498, 9.64], [6.675, 4.943, 9.402], [6.435, 10.212, 6.18], [4.238, 3.925, 7.388], [1.526, 6.109, 11.508], [4.31, 6.599, 7.268], [1.233, 6.331, 9.918], [3.308, 7.849, 6.978], [1.521, 3.106, 11.225], [1.148, 7.704, 9.043], [9.655, 0.867, 10.002], [7.058, 3.302, 5.868], [8.106, 8.583, 10.527], [3.006, 6.791, 11.78], [5.545, 3.432, 5.251], [0.199, 7.421, 7.764], [3.607, 9.311, 17.198], [8.139, 4.081, 19.554], [7.456, 6.751, 19.627], [4.24, 3.76, 25.228], [0.358, 3.763, 26.703], [8.464, 0.063, 21.2], [4.378, 5.415, 18.438], [5.655, 5.515, 24.745], [3.126, 5.51, 24.94], [2.8, 0.259, 26.751], [1.784, 7.365, 22.854], [6.903, 2.009, 26.329], [0.651, 5.641, 22.616], [8.377, 5.511, 24.94], [6.904, 9.009, 26.329], [3.454, 3.891, 19.191], [4.735, 9.275, 20.917], [2.16, 9.058, 21.075], [8.049, 7.259, 26.752], [5.609, 3.763, 26.7], [5.652, 2.013, 24.743], [6.254, 8.37, 19.648], [1.655, 9.008, 26.33], [2.031, 2.297, 21.409], [7.785, 10.239, 16.016], [1.654, 5.509, 26.331], [4.241, 7.26, 25.23], [10.308, 5.821, 20.855], [5.536, 4.592, 20.513], [1.654, 2.009, 26.328], [0.358, 0.263, 26.702], [4.406, 0.27, 23.068], [9.491, 3.76, 25.228], [9.49, 7.262, 25.229], [0.358, 7.265, 26.705], [0.404, 2.014, 24.745], [8.464, 7.53, 15.992], [4.417, 3.535, 23.016], [3.248, 7.378, 21.332], [8.955, 7.235, 20.955], [3.127, 9.009, 24.94], [1.689, 0.304, 22.788], [0.301, 1.902, 22.519], [8.05, 0.259, 26.751], [2.539, 5.366, 21.633], [0.665, 9.045, 22.655], [9.611, 1.615, 20.956], [2.799, 7.257, 26.753], [3.126, 2.012, 24.939], [7.255, 3.02, 21.89], [8.376, 9.011, 24.94], [3.451, 3.648, 21.17], [2.8, 3.759, 26.754], [4.487, 7.5, 22.927], [9.49, 0.261, 25.227], [6.949, 0.352, 22.528], [5.681, 1.957, 22.687], [9.663, 0.198, 23.119], [4.239, 0.261, 25.228], [5.608, 0.264, 26.701], [0.405, 5.515, 24.746], [8.376, 2.011, 24.939], [5.608, 7.263, 26.704], [5.747, 9.102, 22.694], [0.404, 9.013, 24.744], [6.237, 8.327, 17.542], [7.224, 8.359, 21.611], [6.905, 5.509, 26.33], [5.655, 9.013, 24.746], [7.33, 10.081, 19.613], [10.25, 3.792, 23.01], [8.05, 3.759, 26.753], [3.131, 0.351, 21.342], [0.011, 0.616, 14.489], [9.748, 7.253, 23.015], [3.366, 9.135, 12.722], [3.901, 4.752, 14.359], [7.418, 4.559, 11.916], [3.033, 6.024, 15.063], [5.457, 2.408, 18.731], [4.234, 1.534, 16.937], [8.418, 1.296, 14.288], [6.197, 8.453, 14.709], [2.859, 0.138, 14.472], [2.962, 0.562, 19.263], [1.831, 1.759, 12.344], [7.169, 8.655, 16.066], [0.672, 6.941, 18.218], [5.833, 4.592, 17.573], [1.566, 1.161, 14.0], [9.839, 9.074, 21.095], [7.109, 3.072, 14.193], [3.075, 0.381, 17.519], [9.822, 7.734, 18.955], [7.785, 5.685, 22.029], [7.974, 5.497, 17.597], [5.405, 3.307, 15.528], [4.654, 1.849, 20.956], [1.533, 0.616, 16.879], [3.607, 7.51, 14.49], [1.077, 7.864, 16.846], [1.794, 2.574, 14.879], [7.24, 4.495, 20.919], [0.126, 5.428, 17.68], [0.442, 8.32, 14.655], [3.24, 5.928, 16.83], [2.047, 6.828, 19.281], [7.957, 1.949, 11.957], [4.631, 6.984, 19.735]]}, "structure_after_r2SCAN": {"cell_angstrom": [10.5, 10.5, 32.0], "elements": "O Si Si O O Si Si O O Si O O Si O O O O O Si O O O O O O O O O Si O O Si O O O Si Si O O O Si O O O Si O O Si O O Si Si Si O Si O O O O Si O O Si Si Si O Si Si O O O O O O Hf O Hf Hf O O O O Hf Hf O Hf O O O O O O Hf Hf O O Hf Hf O O Hf O O Hf Hf O O O O Hf Hf O O Hf O O Hf O O O O O Hf O O Hf O Hf O Hf O O O O Hf O O O Hf O O O O Hf O O Na O O Tc Na O Na O O O O Tc Tc O Tc O O Tc O O Na Na O O O O O Tc O Na O O O O", "tags": "011101000001011010001111010101010000000011110111101000111001010111011001112211222121221112221211221122122221111211211122121212111222221211221121111111111111111111111111111111111111", "positions_angstrom": [[0.079, 10.281, 7.598], [7.012, 3.105, 12.634], [6.979, 5.668, 10.828], [1.092, 3.574, 9.716], [1.404, 2.57, 7.395], [6.913, 3.35, 9.026], [5.028, 10.358, 6.963], [2.867, 2.865, 5.284], [10.083, 4.404, 7.618], [9.795, 4.608, 6.007], [2.537, 8.238, 8.367], [8.382, 3.005, 9.646], [1.362, 2.436, 5.773], [0.995, 9.702, 12.756], [4.606, 0.458, 10.95], [9.0, 10.304, 5.439], [7.952, 6.941, 10.531], [5.268, 10.115, 8.542], [1.043, 3.939, 8.194], [8.203, 4.44, 5.655], [8.706, 9.111, 9.098], [5.622, 6.333, 11.424], [10.53, 2.608, 11.614], [0.734, 8.844, 10.182], [4.459, 1.349, 6.659], [1.935, 5.898, 14.772], [0.972, 0.906, 5.383], [4.381, 8.38, 10.337], [0.024, 10.211, 5.961], [1.586, 4.685, 11.956], [4.045, 9.175, 6.43], [4.672, 2.128, 10.896], [6.815, 3.069, 7.439], [0.403, 8.743, 5.44], [2.076, 5.134, 7.8], [9.358, 0.05, 8.651], [3.682, 5.298, 8.021], [0.218, 3.483, 5.246], [10.279, 6.094, 5.557], [7.656, 1.917, 5.32], [4.261, 6.793, 10.718], [0.494, 7.179, 12.28], [9.105, 8.953, 11.73], [3.142, 2.668, 10.8], [0.621, 7.326, 6.18], [3.95, 5.667, 9.587], [5.46, 2.693, 12.206], [5.267, 9.722, 10.093], [6.714, 9.368, 10.713], [2.228, 7.192, 5.969], [0.229, 8.752, 11.768], [4.264, 2.882, 6.13], [7.805, 0.562, 6.184], [8.265, 0.832, 7.73], [9.195, 2.172, 10.794], [5.669, 2.496, 9.658], [6.707, 4.925, 9.402], [6.435, 10.212, 6.18], [4.238, 3.925, 7.388], [1.538, 6.212, 11.506], [4.31, 6.599, 7.268], [1.232, 6.386, 9.924], [3.308, 7.849, 6.978], [1.572, 3.199, 11.247], [1.137, 7.751, 9.044], [9.688, 0.846, 9.995], [7.058, 3.302, 5.868], [8.111, 8.565, 10.508], [3.04, 6.822, 11.788], [5.545, 3.432, 5.251], [0.199, 7.421, 7.764], [4.311, 9.459, 17.433], [9.031, 4.273, 19.759], [8.478, 7.073, 19.741], [5.244, 3.958, 25.451], [1.362, 3.961, 26.925], [9.473, 0.261, 21.424], [5.011, 5.806, 18.494], [6.659, 5.713, 24.968], [4.129, 5.708, 25.163], [3.804, 0.456, 26.973], [2.781, 7.553, 23.122], [7.907, 2.207, 26.551], [1.623, 5.853, 22.828], [9.381, 5.708, 25.163], [7.908, 9.206, 26.551], [4.396, 4.205, 19.412], [5.739, 9.475, 21.169], [3.171, 9.203, 21.306], [9.053, 7.456, 26.975], [6.612, 3.961, 26.923], [6.656, 2.211, 24.966], [7.223, 8.594, 19.843], [2.658, 9.205, 26.553], [3.01, 2.5, 21.639], [8.346, 10.161, 15.636], [2.658, 5.707, 26.554], [5.245, 7.458, 25.452], [11.314, 6.054, 21.052], [6.53, 4.775, 20.855], [2.658, 2.207, 26.551], [1.362, 0.46, 26.924], [5.393, 0.472, 23.293], [10.495, 3.958, 25.451], [10.494, 7.459, 25.451], [1.362, 7.462, 26.927], [1.407, 2.212, 24.968], [9.068, 7.537, 16.247], [5.399, 3.728, 23.226], [4.29, 7.545, 21.647], [9.951, 7.459, 21.098], [4.13, 9.207, 25.163], [2.677, 0.486, 22.991], [1.296, 2.103, 22.737], [9.054, 0.456, 26.974], [3.514, 5.572, 21.857], [1.659, 9.218, 22.872], [10.601, 1.826, 21.18], [3.803, 7.454, 26.976], [4.13, 2.209, 25.162], [8.293, 3.175, 22.181], [9.38, 9.208, 25.163], [4.412, 3.849, 21.366], [3.804, 3.957, 26.977], [5.51, 7.696, 23.181], [10.494, 0.458, 25.45], [7.933, 0.556, 22.732], [6.627, 2.135, 22.908], [10.659, 0.392, 23.339], [5.243, 0.458, 25.45], [6.612, 0.462, 26.924], [1.409, 5.712, 24.969], [9.38, 2.209, 25.161], [6.611, 7.461, 26.926], [6.78, 9.306, 22.918], [1.408, 9.211, 24.967], [6.999, 8.677, 17.778], [8.234, 8.522, 21.855], [7.909, 5.707, 26.553], [6.659, 9.211, 24.968], [8.318, 10.267, 19.866], [11.242, 3.993, 23.227], [9.054, 3.957, 26.976], [4.113, 0.524, 21.555], [0.606, 1.574, 15.092], [10.741, 7.457, 23.222], [3.236, 9.63, 12.472], [4.572, 5.344, 14.047], [7.425, 4.548, 11.915], [3.55, 6.346, 14.958], [6.248, 2.861, 18.736], [5.008, 1.664, 17.127], [8.963, 1.508, 14.128], [6.609, 8.046, 15.093], [3.128, 0.432, 14.522], [3.811, 0.756, 19.505], [2.067, 2.392, 12.86], [7.768, 8.636, 16.177], [1.5, 7.09, 18.218], [6.528, 5.018, 17.731], [2.186, 1.87, 14.504], [10.848, 9.284, 21.302], [7.208, 3.029, 14.189], [3.847, 0.547, 17.754], [10.869, 8.013, 19.141], [8.813, 5.872, 22.162], [8.726, 5.663, 17.773], [5.58, 3.637, 15.519], [5.625, 2.052, 21.155], [2.298, 0.841, 17.156], [3.68, 7.973, 14.451], [1.803, 7.989, 16.81], [2.982, 3.094, 15.39], [8.208, 4.61, 21.187], [0.752, 5.626, 17.799], [1.253, 8.804, 14.737], [4.039, 6.135, 16.678], [2.971, 6.842, 19.122], [8.057, 1.974, 11.958], [5.53, 7.171, 19.944]]}, "run_times": ["melt and quench of 2 cells with the learned potential PET-MAD, 64 runs (180 atoms): 3,535 to 6,091 s each on 4 vCPUs (AMD EPYC).", "r²SCAN relaxation, 128 runs (180 atoms): 208 to 1,401 s each on 16 vCPUs (AMD EPYC, Intel Xeon).", "HSE06 single point (180 atoms): 2,008 s on 16 vCPUs (AMD EPYC)."]}